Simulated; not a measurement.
{"formula": "Ag2SnTe2Se", "space_group": "Cmc2_1", "property": "phonon spectrum", "method": {"name": "harmonic phonons by finite displacements in r²SCAN+rVV10", "program": "The DFT code for the forces and phonopy 4.13 for the dynamical matrices, with our own scripts for the force constants, their interpolation and the sums", "known_error": "In our tests of r²SCAN on insulators without moments, the highest optical frequency at Γ, without any longitudinal shift, was typically 1.3% from the measured one (91 crystals) and the entropy at 298 K 1.2% (62), with nine in ten within about 6 and 4%, but one soft polar mode was 30% too low. Those tests had phonopy's usual interpolation, and not this one, which hasn't been tested against measurement. It's least sure for the softest sound waves, which it can make too stiff or too soft, and so for the displacements, above all in layers, chains or molecules."}, "notes": ["The force constants are from frozen waves at 6 distinct wavevectors, on a superlattice that is at least 14 Å across. The softest waves were calculated again with more k-points.", "The band gap in r²SCAN+rVV10 is too small for Born charges, so the LO–TO splitting is left out near Γ, and the top of each band of modes may be too low. So may the highest frequency, and any gap between the bands may be too wide or not be real.", "The sums over the modes are given whether or not the crystal survives to each temperature, and leave out anharmonicity and thermal expansion.", "An instability between the calculated wavevectors could be missed, as could a weak one to a uniform strain.", "The Debye temperature is that of a Debye spectrum with the same mean frequency, and can lie far from the usual one, which rests on the sound waves.", "Wavevectors q are in the reciprocal axes of the conventional cell.", "The values leave out spin–orbit coupling.", "The remaining notes are on the crystal's structure and ground state.", "The ground state's two gaps alone don't show whether spin–orbit coupling has inverted the bands.", "r²SCAN+rVV10 puts Cu's and Ag's filled d levels too high, so such a compound's gap is typically 0.6 to 1.1 eV too narrow, and can close."], "caution": "Some of these results are doubtful; see the notes after them.", "structure": {"cell": {"a": 13.449, "b": 7.629, "c": 7.246}, "sites": [["Ag", "8b", 0.1559, 0.1683, 0], ["Sn", "4a", 0, 0.3402, 0.494], ["Te", "8b", 0.1681, 0.1746, 0.379], ["Se", "4a", 0, 0.3385, 0.8631]], "relaxed_in": "r²SCAN+rVV10", "starting_structure": "a calculated one from the Alexandria database"}, "values": {"has_imaginary_modes": false, "highest_frequency_cm-1": 208, "optical_frequencies_at_gamma_cm-1": [19, 23, 28, 30, 40, 40, 45, 46, 53, 60, 90, 93, 96, 103, 108, 115, 116, 128, 131, 131, 134, 138, 139, 144, 146, 147, 154, 180, 184, 193, 200, 200, 200], "frequencies_at_zone_boundary_cm-1": {"q = (1/2, 1/2, 0)": [15, 21, 24, 25, 26, 30, 34, 37, 41, 43, 56, 59, 67, 69, 89, 96, 97, 111, 124, 124, 126, 129, 132, 133, 137, 138, 145, 145, 148, 153, 180, 183, 194, 200, 205, 208], "q = (0, 0, 1/2)": [15, 15, 21, 21, 22, 22, 35, 35, 46, 46, 47, 47, 76, 76, 93, 93, 106, 106, 120, 120, 131, 131, 133, 133, 137, 137, 144, 144, 153, 153, 187, 187, 198, 198, 201, 201], "q = (1, 0, 0)": [21, 24, 26, 28, 29, 30, 33, 35, 36, 48, 56, 58, 67, 68, 90, 91, 105, 111, 121, 126, 126, 128, 130, 134, 136, 137, 144, 147, 148, 153, 177, 184, 193, 202, 203, 207], "q = (1/2, 1/2, 1/2)": [21, 21, 23, 23, 30, 30, 39, 39, 40, 40, 47, 47, 85, 85, 89, 89, 99, 99, 125, 125, 129, 129, 134, 134, 136, 136, 143, 143, 154, 154, 184, 184, 199, 199, 204, 204], "q = (1, 0, 1/2)": [23, 23, 23, 23, 33, 33, 38, 38, 40, 40, 47, 47, 84, 84, 88, 88, 102, 102, 125, 125, 129, 129, 132, 132, 137, 137, 144, 144, 153, 153, 183, 183, 198, 198, 204, 204]}, "dispersion_cm-1": {"(ζ, 0, 0)": {"ζ = 0": [0, 0, 0, 19, 23, 28, 30, 40, 40, 45, 46, 53, 60, 90, 93, 96, 103, 108, 115, 116, 128, 131, 131, 134, 138, 139, 143, 146, 147, 154, 180, 184, 193, 200, 200, 200], "ζ = 1/2*": [16, 17, 27, 27, 28, 32, 33, 34, 41, 43, 45, 54, 59, 84, 90, 94, 104, 111, 118, 120, 127, 130, 131, 134, 136, 138, 142, 146, 148, 154, 178, 184, 193, 200, 202, 204], "ζ = 1": [21, 24, 26, 28, 29, 30, 33, 35, 36, 48, 56, 58, 67, 68, 90, 91, 105, 111, 121, 126, 126, 128, 130, 134, 136, 137, 144, 147, 148, 153, 177, 184, 193, 202, 203, 207]}, "(0, ζ, 0)": {"ζ = 0": [0, 0, 0, 19, 23, 28, 30, 40, 40, 45, 46, 53, 60, 90, 93, 96, 103, 108, 115, 116, 128, 131, 131, 134, 138, 139, 143, 146, 147, 154, 180, 184, 193, 200, 200, 200], "ζ = 1/2*": [19, 22, 22, 23, 27, 30, 31, 38, 38, 44, 56, 59, 62, 81, 83, 96, 97, 112, 121, 124, 129, 129, 131, 133, 135, 139, 144, 147, 148, 152, 180, 183, 194, 201, 206, 207], "ζ = 1": [21, 24, 26, 28, 29, 30, 33, 35, 36, 48, 56, 58, 67, 68, 90, 91, 105, 111, 121, 126, 126, 128, 130, 134, 136, 137, 144, 147, 148, 153, 177, 184, 193, 202, 203, 207]}, "(0, 0, ζ)": {"ζ = 0": [0, 0, 0, 19, 23, 28, 30, 40, 40, 45, 46, 53, 60, 90, 93, 96, 103, 108, 115, 116, 128, 131, 131, 134, 138, 139, 143, 146, 147, 154, 180, 184, 193, 200, 200, 200], "ζ = 1/4*": [13, 14, 19, 23, 24, 25, 35, 40, 43, 45, 46, 47, 55, 92, 93, 94, 105, 106, 117, 119, 129, 131, 132, 135, 137, 137, 143, 145, 150, 155, 183, 185, 195, 200, 201, 201], "ζ = 1/2": [15, 15, 21, 21, 22, 22, 35, 35, 46, 46, 47, 47, 76, 76, 93, 93, 106, 106, 120, 120, 131, 131, 133, 133, 137, 137, 144, 144, 153, 153, 187, 187, 198, 198, 201, 201]}}, "density_of_states": {"bin_width_cm-1": 20, "percent_of_modes": [3, 21, 11, 2, 9, 5, 21, 11, 1, 8, 8]}, "mean_frequency_cm-1": 104, "mean_frequency_by_element_cm-1": {"Ag": 76, "Sn": 127, "Te": 105, "Se": 135}, "debye_temperature_of_the_mean_frequency_K": 200, "widest_gap_cm-1": 22, "branch_groups": [{"branches": 30, "range_cm-1": [0, 155], "kinetic_energy_percent": {"Ag": 40, "Te": 36, "Se": 14, "Sn": 10}}, {"branches": 6, "range_cm-1": [177, 208], "kinetic_energy_percent": {"Sn": 48, "Se": 31, "Te": 21}}], "zero_point_energy_meV_per_atom": 19.4, "vibrational_free_energy_meV_per_atom": {"50 K": 17, "100 K": 8, "200 K": -25, "298 K": -70, "600 K": -250, "1000 K": -550}, "vibrational_entropy_J_per_K_mol_atoms": {"50 K": 11.6, "100 K": 23.3, "200 K": 38.6, "298 K": 48.2, "600 K": 65.4, "1000 K": 78.1}, "isochoric_heat_capacity_J_per_K_mol_atoms": {"50 K": 13.2, "100 K": 20.1, "200 K": 23.5, "298 K": 24.3, "600 K": 24.8, "1000 K": 24.9}, "isochoric_specific_heat_at_298_K_J_per_g_K": 0.218, "mean_on_site_force_constant_N_per_m": {"Ag": 50, "Sn": 147, "Te": 106, "Se": 98}, "rms_displacement_along_one_axis_at_298_K_Å": {"Ag": 0.21, "Sn": 0.13, "Te": 0.163, "Se": 0.143}, "rms_displacement_along_one_axis_at_0_K_Å": {"Ag": 0.057, "Sn": 0.043, "Te": 0.046, "Se": 0.048}, "rms_displacement_by_axis_at_298_K_Å": {"Ag": {"a": 0.208, "b": 0.214, "c": 0.208}, "Sn": {"a": 0.132, "b": 0.132, "c": 0.126}, "Te": {"a": 0.143, "b": 0.172, "c": 0.171}, "Se": {"a": 0.17, "b": 0.13, "c": 0.124}}}, "ground_state": {"method": "r²SCAN+rVV10", "program": "dft", "energy_above_hull_meV_per_atom": 58, "magnetic_order": "none"}, "notes_on_the_results": {"notes": ["For the interpolation, each force constant is shared among its pair's periodic images, with weights that fall as the seventh power of their distance, and the shares are then adjusted to meet Born and Huang's conditions of rotational invariance and zero stress. That leaves the modes at the superlattice's own wavevectors as they were calculated.", "With so small a gap the electrons are smeared by 0.15 eV, as a metal's are, which can put some of them across it.", "The zone's boundary is listed only where a wave doubles the cell. The softest mode there has 52% of its kinetic energy on Ag, 31% on Te and 11% on Se. Ag moves furthest.", "The dispersion's lines are in the reciprocal axes of the conventional cell, and run from Γ up to the wave that doubles the primitive cell. A point with * is interpolated, which is least sure for the lowest branches, and can make a real mode imaginary, or an imaginary one real. Without the LO–TO splitting, its longitudinal modes may be too low at ζ = 0, and any interpolated point is less sure."]}, "run_times": {"this_property": ["r²SCAN+rVV10 single point, 116 runs: from 39 s (12 atoms, 6×6×6 k-mesh) to 6.8 min (24 atoms, 240 k-points) on 16 vCPUs, summing to 4.0 h.", "phonopy, phonon spectrum and thermal properties from given force constants (12 atoms): 2 s on 4 vCPUs (AMD EPYC).", "phonopy, phonon spectrum and thermal properties from given force constants (12 atoms): 1 s on 1 vCPU (Intel Xeon).", "phonopy, phonon density of states from given force constants (12 atoms): 1 s on 1 vCPU (Intel Xeon).", "phonopy, phonon dispersion from given force constants (12 atoms): 1 s on 1 vCPU (Intel Xeon).", "Together these used 64 vCPU-hours."]}}